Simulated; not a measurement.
{"formula": "Ba3SrMg4F16", "space_group": "Cm", "property": "dielectric response", "method": {"name": "r²SCAN perturbation theory, at 0 K", "program": "dft", "known_error": "In our tests against measurements, in r²SCAN, electronic permittivities of main-group and closed-shell compounds were typically 4% too high (65 crystals), and static ones under 20 were 4% off (85, mostly measured at room temperature)."}, "notes": ["The indices and the reflectance, at normal incidence, hold well below the gap and above the vibrations, and the polarisability is by Clausius and Mossotti's relation. A single permittivity is a mean over directions, and the single index and the reflectance follow from the mean electronic permittivity. The principal indices are listed lowest first, and the birefringence is their spread.", "Tensors have x along a and y in the plane of a and b, and a Born tensor is that of the atom at its site's listed position, with a row for each direction of the field. An element's sites are numbered in the structure's order.", "The listed frequencies are harmonic, at Γ and transverse, with each degenerate set given once. Stability away from Γ wasn't calculated.", "The static permittivity is for a cell that keeps its shape, so it leaves out any part from a piezoelectric strain.", "The remaining notes are on the crystal's structure and ground state.", "The gap of a halide in r²SCAN is typically 25 to 35% too narrow, by our tests."], "structure": {"cell": {"a": 18.437, "b": 4.078, "c": 11.54, "beta": 128.23}, "sites": [["Ba", "2a", 0, 0, 0], ["Ba", "2a", 0.0045, 0, 0.5017], ["Ba", "2a", 0.2978, 0, 0.0508], ["Sr", "2a", 0.3107, 0, 0.5657], ["Mg", "2a", 0.5651, 0, 0.7959], ["Mg", "2a", 0.5645, 0, 0.2948], ["Mg", "2a", 0.7357, 0, 0.2246], ["Mg", "2a", 0.7368, 0, 0.7118], ["F", "2a", 0.0662, 0, 0.2939], ["F", "2a", 0.0724, 0, 0.7984], ["F", "2a", 0.2303, 0, 0.212], ["F", "2a", 0.2334, 0, 0.6995], ["F", "2a", 0.4524, 0, 0.5863], ["F", "2a", 0.4513, 0, 0.0855], ["F", "2a", 0.4791, 0, 0.8396], ["F", "2a", 0.482, 0, 0.3459], ["F", "2a", 0.6193, 0, 0.1908], ["F", "2a", 0.6258, 0, 0.6991], ["F", "2a", 0.6745, 0, 0.0031], ["F", "2a", 0.676, 0, 0.4977], ["F", "2a", 0.8095, 0, 0.4383], ["F", "2a", 0.8153, 0, 0.9257], ["F", "2a", 0.846, 0, 0.2355], ["F", "2a", 0.8474, 0, 0.7217]], "relaxed_in": "r²SCAN", "starting_structure": "a calculated one from the Materials Project"}, "values": {"static_permittivity": 11.3, "electronic_permittivity": 2.19, "ionic_permittivity": 9.15, "refractive_index": 1.48, "principal_refractive_indices": [1.466, 1.485, 1.493], "birefringence": 0.027, "reflectance_below_the_gap": 0.038, "electronic_polarisability_Å3_per_formula_unit": 23.2, "static_permittivity_tensor": [[16.0, 0, 4.2], [0, 7.69, 0], [4.2, 0, 10.4]], "electronic_permittivity_tensor": [[2.17, 0, -0.03], [0, 2.23, 0], [-0.03, 0, 2.19]], "born_charges_e": [{"site": "Ba1", "mean": 2.61, "tensor": [[2.36, 0, -0.1], [0, 2.85, 0], [-0.11, 0, 2.63]]}, {"site": "Ba2", "mean": 2.61, "tensor": [[2.24, 0, -0.07], [0, 2.86, 0], [-0.09, 0, 2.73]]}, {"site": "Ba3", "mean": 2.6, "tensor": [[2.67, 0, -0.13], [0, 2.79, 0], [-0.11, 0, 2.36]]}, {"site": "Sr", "mean": 2.47, "tensor": [[2.48, 0, -0.12], [0, 2.6, 0], [-0.1, 0, 2.32]]}, {"site": "Mg1", "mean": 2.01, "tensor": [[1.97, 0, -0.01], [0, 2.0, 0], [-0.1, 0, 2.06]]}, {"site": "Mg2", "mean": 2.0, "tensor": [[1.94, 0, -0.03], [0, 1.99, 0], [-0.11, 0, 2.06]]}, {"site": "Mg3", "mean": 2.01, "tensor": [[2.06, 0, -0.06], [0, 1.98, 0], [0.01, 0, 1.98]]}, {"site": "Mg4", "mean": 2.0, "tensor": [[2.01, 0, -0.05], [0, 1.98, 0], [0.03, 0, 2.01]]}, {"site": "F1", "mean": -1.11, "tensor": [[-0.92, 0, 0.13], [0, -1.28, 0], [0.16, 0, -1.14]]}, {"site": "F2", "mean": -1.12, "tensor": [[-0.94, 0, 0.07], [0, -1.28, 0], [0.1, 0, -1.15]]}, {"site": "F3", "mean": -1.11, "tensor": [[-1.11, 0, 0.11], [0, -1.28, 0], [0.08, 0, -0.95]]}, {"site": "F4", "mean": -1.11, "tensor": [[-1.08, 0, 0.08], [0, -1.29, 0], [0.05, 0, -0.95]]}, {"site": "F5", "mean": -1.18, "tensor": [[-1.34, 0, 0.05], [0, -1.19, 0], [0.09, 0, -1.01]]}, {"site": "F6", "mean": -1.21, "tensor": [[-1.43, 0, 0.02], [0, -1.21, 0], [0.05, 0, -0.98]]}, {"site": "F7", "mean": -1.18, "tensor": [[-1.09, 0, 0.14], [0, -1.27, 0], [0.13, 0, -1.18]]}, {"site": "F8", "mean": -1.19, "tensor": [[-1.04, 0, 0.13], [0, -1.34, 0], [0.13, 0, -1.2]]}, {"site": "F9", "mean": -1.11, "tensor": [[-1.26, 0, -0.06], [0, -1.06, 0], [-0.05, 0, -1.02]]}, {"site": "F10", "mean": -1.11, "tensor": [[-1.22, 0, -0.04], [0, -1.05, 0], [-0.04, 0, -1.07]]}, {"site": "F11", "mean": -1.12, "tensor": [[-1.09, 0, -0.09], [0, -1.05, 0], [-0.1, 0, -1.21]]}, {"site": "F12", "mean": -1.08, "tensor": [[-1.02, 0, -0.08], [0, -0.94, 0], [-0.09, 0, -1.26]]}, {"site": "F13", "mean": -1.14, "tensor": [[-1.02, 0, 0.11], [0, -1.2, 0], [0.12, 0, -1.2]]}, {"site": "F14", "mean": -1.18, "tensor": [[-1.13, 0, 0.13], [0, -1.26, 0], [0.14, 0, -1.15]]}, {"site": "F15", "mean": -1.19, "tensor": [[-1.0, 0, -0.07], [0, -1.19, 0], [-0.11, 0, -1.39]]}, {"site": "F16", "mean": -1.16, "tensor": [[-1.03, 0, -0.04], [0, -1.16, 0], [-0.08, 0, -1.3]]}], "infrared_active_frequencies_cm-1": [45, 62, 66, 82, 82, 83, 88, 93, 97, 102, 112, 120, 124, 129, 142, 147, 154, 161, 162, 164, 177, 187, 189, 191, 192, 199, 208, 214, 215, 217, 224, 229, 231, 236, 239, 245, 260, 265, 266, 266, 274, 281, 290, 293, 296, 305, 307, 309, 313, 334, 342, 347, 353, 364, 391, 395, 396, 400, 408, 416, 426, 456, 473, 484, 488, 511, 515, 537, 547], "permittivity_that_each_adds": [3.16, 1.02, 0.11, 0.19, 0.01, 0.0, 0.03, 0.06, 0.02, 0.22, 0.59, 0.31, 0.01, 0.02, 0.32, 0.0, 0.05, 0.49, 0.17, 0.03, 0.24, 0.0, 0.03, 0.0, 0.01, 0.01, 0.04, 0.05, 0.08, 0.1, 0.0, 0.03, 0.0, 0.0, 0.0, 0.0, 0.0, 0.0, 0.04, 0.0, 0.69, 0.03, 0.03, 0.01, 0.05, 0.01, 0.05, 0.03, 0.02, 0.05, 0.03, 0.01, 0.14, 0.11, 0.0, 0.03, 0.0, 0.09, 0.0, 0.0, 0.08, 0.02, 0.05, 0.01, 0.02, 0.05, 0.06, 0.01, 0.02], "other_optical_frequencies_cm-1": [], "highest_polar_longitudinal_frequency_cm-1": 577}, "ground_state": {"method": "r²SCAN", "program": "dft", "energy_above_hull_meV_per_atom": 14, "magnetic_order": "none"}, "notes_on_the_results": {"notes": ["Of the 9.15 that the ions add to the mean permittivity, 3.16 comes from the vibration at 45 cm⁻¹ (kinetic energy 64% Ba and 31% F) and 1.02 from that at 62 cm⁻¹ (72% Ba and 19% F). The polar vibrations' mean frequency, weighted by what each adds and taken over inverse squares, is 66 cm⁻¹.", "The lowest optical vibration's kinetic energy is 64% Ba and 31% F, and the highest one's 52% F and 47% Mg."]}, "run_times": {"this_property": ["r²SCAN DFPT Γ-point phonons, permittivity and Born charges with their ground state (24 atoms, 24 k-points, further k-points of its own for the field's response): 56 s on 16 vCPUs (AMD EPYC)."]}}